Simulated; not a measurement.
{"formula": "CuAu2InO6", "space_group": "C2/c", "property": "Bader charges", "method": {"name": "r²SCAN+U+rVV10 (U = 3 eV on Cu), with Bader's analysis of the density", "program": "our DFT code", "known_error": "In our tests on over 100 crystals, our DFT code's and VASP's mean charges of an element differed by 0.01 e in the median, and by about 0.3 e at most, in perchlorates, where our DFT code's match a calculation with all the electrons."}, "notes": ["A Bader charge is not an oxidation state: in a salt it's usually smaller, and in an alloy it also counts how the atoms share the space.", "Our own script averages the atoms' charges, and gives any maximum of the density on a bond between two like atoms of a non-metal or metalloid to those atoms.", "The values leave out spin–orbit coupling."], "structure": {"cell": {"a": 11.457, "b": 6.512, "c": 7.003, "beta": 103.88}, "sites": [["Cu", "4e", 0, 0.1211, 0.25], ["Au", "8f", 0.2469, 0.3653, 0.2445], ["In", "4e", 0, 0.6303, 0.25], ["O", "8f", 0.0691, 0.3318, 0.1351], ["O", "8f", 0.0792, 0.0898, 0.6484], ["O", "8f", 0.1953, 0.3879, 0.8589]], "relaxed_in": "r²SCAN+U+rVV10 (U = 3 eV on Cu)", "starting_structure": "a calculated one from the Alexandria database"}, "values": {"mean_charges_e": {"Cu": 1.27, "Au": 1.22, "In": 1.97, "O": -0.95}, "mean_basin_volumes_Å3": {"Cu": 10.2, "Au": 17.8, "In": 12.2, "O": 11.5}}, "ground_state": {"method": "r²SCAN+U+rVV10", "program": "our DFT code", "energy_above_hull_meV_per_atom": 64, "magnetic_order": "none"}, "notes_on_the_results": {"notes": ["The remaining notes are on the crystal's structure and ground state.", "r²SCAN+U+rVV10 puts Cu's and Ag's filled d levels too high, so such a compound's gap is typically 0.8 to 1.5 eV too narrow, and can close."]}, "run_times": {"this_property": ["Our DFT code, r²SCAN+U+rVV10 single point with Bader charges (20 atoms, 180 k-points): 35 s on 16 vCPUs (AMD EPYC)."]}}